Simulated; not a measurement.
{"material": "amorphous SiO₂/largely crystalline HfO₂ with an oxide layer of 50% Lu and 50% Nb", "family": "dipole layers between amorphous silica and largely crystalline hafnia", "design": {"dopant": "Nb", "codopant": "Lu", "share": 50}, "added_cations_1e14_per_cm2": {"Lu": 3.63, "Nb": 3.63}, "method": "Learned potentials made this structure. NEP89 quenched the two films, and PET-MAD relaxed them, and then, with every mass set to 25 u, melted the middle of the stack at 5000 K, held it at 3200 K for 4.5 ps, cooled it to 1400 K in 9 ps and then to 100 K, and relaxed it. r²SCAN at 500 eV (PAW, Γ point, dipole correction) then relaxed it for up to 12 steps, towards 0.12 eV/Å. Atoms tagged 0 stayed where the potentials put them, and those tagged 2 moved as one body. The undoped stacks' and crystalline oxides' values were calculated beforehand in the DFT code, with the same PAW files. A threshold shift is the vacuum step of a blank, which is the same stack with a layer of HfO₂, less this stack's.", "check_against_measurements": "This method missed its check: for six elements, differences between mean shifts were 0.32 V off, where 0.25 was allowed and predicting no change gives 0.44. That supports a large change's direction, and not its size. The other quantities are unchecked. No measured shift was compared for Lu. No measured shift was compared for Nb.", "limits": "There is no silicon channel, gate metal or fixed charge, and the layer was put at the interface by hand. The potentials have no explicit long-range electrostatics. PET-MAD's energies favour large dipoles more than r²SCAN's do, so it probably exaggerates differences between layers. The slab's free faces can set its gap. The melt's height is fixed by an assumed volume for each oxide, which the added thickness mostly repeats.", "note": "This is one small glass. Its step scatters from glass to glass by 0.6 to 1.2 V, depending on the layer, so only the mean of many is a prediction. A state's shares are as the DFT code divides it among the atoms, and another division would give other shares.", "zero_of_the_shifts": "The blank only adds HfO₂ to HfO₂, which should shift nothing, yet its vacuum step lies 0.26 ± 0.05 V from that of the stack with no layer, for an unknown cause. So the zero of these shifts is unsure by about that much, and those from the blank were mostly more negative than the measured ones.", "threshold_shift_of_all_cells_V": {"mean": 0.104, "standard_error": 0.074, "cells": 128, "mean_from_the_stack_with_no_layer": 0.369}, "r2SCAN": {"vacuum_step_hafnia_less_silica_eV": -2.106, "slab_gap_eV": 3.354, "highest_filled_state_shares": {"Si": 0.03, "O": 0.91, "Hf": 0.0, "Lu": 0.06, "Nb": 0.01}, "lowest_empty_state_shares": {"Si": 0.01, "O": 0.31, "Hf": 0.05, "Lu": 0.02, "Nb": 0.61}, "threshold_shift_V": 0.48, "largest_force_left_eV_per_angstrom": 0.116, "dopants": {"Lu": {"effective_coordination_number": 4.67, "oxygen_bond_angstrom": 2.164, "share_of_its_oxygens_on_Si": 0.45, "share_of_its_oxygens_on_Hf": 0.45}, "Nb": {"effective_coordination_number": 4.41, "oxygen_bond_angstrom": 1.899, "share_of_its_oxygens_on_Si": 0.29, "share_of_its_oxygens_on_Hf": 0.41}}, "Si_O_Si_bridges": 42, "oxygens_on_one_Si": 12, "O_O_bonds": 0}, "structure_from_the_learned_potentials": {"cell_angstrom": [10.5, 10.5, 30.0], "elements": "Si Si O O Si O O Si O Si Si Si O O O O Si Si O O O O Si O O O O O Si O Si O O O O O Si O Si O Si O O O O O O O O O Si O Si Si Si Si O Si O O O O O Si Si O O O O O O Si O O O O O O Hf O O O O O Hf O O Hf O Hf O O Hf O O O Hf Hf O Hf Hf O O Hf O O O O Hf Hf O Hf Hf Hf O O O O Hf O O O O O O O Hf O Hf Hf O O Hf O O O O Hf Hf Hf O Hf O O Lu O O O O Nb O Lu O Nb O O O O Lu O O O Nb Lu O O Nb O", "tags": "100111101110010111010010101001011010100111000111111010001110000100111010112212212112222221111121121222211212222121211112221111112122212121211122111111111111111111111111", "positions_angstrom": [[5.019, 7.274, 14.966], [10.06, 7.42, 6.576], [2.42, 7.739, 7.715], [3.958, 7.801, 9.863], [6.291, 1.898, 15.517], [0.232, 3.333, 9.64], [6.072, 5.785, 10.015], [6.4, 3.985, 7.123], [5.491, 9.79, 13.026], [0.706, 4.87, 13.164], [5.959, 0.852, 12.728], [7.18, 6.887, 6.27], [9.618, 8.591, 7.628], [0.319, 7.707, 14.414], [2.889, 2.609, 8.639], [0.821, 9.47, 10.095], [9.382, 2.782, 10.456], [7.531, 5.06, 9.752], [6.654, 5.325, 6.18], [0.802, 6.782, 10.293], [2.307, 5.9, 5.919], [6.117, 7.909, 5.54], [5.13, 6.962, 10.661], [0.992, 3.598, 7.113], [4.011, 4.077, 10.313], [8.722, 7.001, 5.711], [10.006, 7.974, 11.838], [6.251, 1.048, 8.687], [8.091, 9.01, 7.993], [4.993, 5.828, 15.707], [3.432, 8.661, 8.565], [2.14, 1.087, 10.837], [6.802, 1.285, 14.066], [0.709, 1.144, 8.56], [8.19, 3.904, 10.689], [4.889, 4.062, 7.692], [9.864, 6.47, 11.034], [2.571, 5.163, 8.394], [4.986, 8.916, 6.165], [2.236, 8.279, 12.054], [1.649, 0.264, 9.568], [0.113, 10.399, 13.329], [0.806, 8.001, 5.672], [0.138, 6.085, 7.337], [6.625, 2.439, 6.542], [6.88, 0.724, 11.36], [8.657, 1.594, 9.619], [8.973, 9.228, 15.703], [9.886, 2.154, 14.968], [8.638, 6.269, 10.023], [3.022, 7.054, 12.772], [2.778, 10.134, 8.558], [0.964, 8.23, 11.057], [1.266, 2.675, 8.448], [3.678, 4.028, 8.759], [6.469, 0.862, 7.062], [4.239, 6.438, 11.933], [6.429, 8.51, 12.764], [5.279, 8.459, 15.994], [7.447, 4.266, 8.322], [7.717, 10.283, 7.006], [4.834, 8.659, 7.771], [3.55, 8.438, 5.478], [7.376, 0.63, 9.832], [1.484, 5.181, 7.168], [7.299, 7.582, 7.756], [9.747, 2.198, 11.923], [7.857, 9.595, 9.482], [6.092, 7.285, 13.78], [5.354, 0.035, 6.137], [6.224, 7.998, 11.252], [2.321, 7.546, 6.1], [2.851, 5.722, 18.855], [8.326, 4.382, 20.683], [3.693, 4.346, 24.471], [6.138, 7.841, 24.519], [0.375, 2.916, 19.799], [6.458, 6.089, 22.707], [7.575, 0.841, 22.986], [6.086, 0.772, 16.694], [3.737, 6.086, 22.51], [5.168, 4.269, 20.57], [5.189, 9.39, 18.704], [8.992, 9.588, 22.51], [7.576, 4.34, 22.993], [8.946, 7.841, 24.467], [3.692, 0.842, 24.462], [2.326, 7.838, 22.988], [6.133, 0.836, 24.511], [6.491, 7.861, 19.274], [2.572, 0.826, 20.844], [0.339, 4.821, 14.708], [9.184, 9.69, 20.395], [8.478, 2.072, 18.462], [8.94, 0.843, 24.463], [2.822, 7.595, 17.14], [9.306, 8.519, 17.512], [10.24, 6.089, 24.096], [2.592, 7.724, 20.788], [2.327, 4.34, 22.993], [4.991, 9.587, 24.09], [6.457, 2.591, 22.704], [1.212, 9.59, 22.708], [1.314, 4.136, 18.566], [10.392, 0.72, 20.599], [6.137, 4.336, 24.522], [7.578, 2.827, 16.065], [8.985, 2.594, 22.51], [4.989, 6.087, 24.098], [2.323, 0.841, 22.991], [3.736, 2.597, 22.512], [9.153, 6.22, 20.268], [7.578, 7.838, 22.992], [3.923, 2.725, 20.418], [1.208, 6.088, 22.701], [7.806, 0.84, 20.805], [4.892, 3.698, 17.869], [7.831, 7.835, 20.883], [9.071, 2.496, 20.412], [8.944, 4.346, 24.468], [3.74, 9.586, 22.506], [1.206, 2.589, 22.701], [10.329, 8.037, 20.094], [5.294, 6.357, 18.636], [2.606, 4.322, 20.902], [0.449, 5.72, 19.554], [1.264, 0.922, 19.066], [3.501, 7.466, 14.291], [10.239, 9.588, 24.097], [4.114, 5.937, 20.512], [0.888, 7.837, 24.518], [0.882, 0.841, 24.52], [4.988, 2.589, 24.097], [2.465, 4.552, 16.695], [0.887, 4.337, 24.518], [5.022, 0.988, 20.139], [3.696, 7.84, 24.461], [1.589, 7.5, 18.995], [10.238, 2.59, 24.095], [3.929, 9.685, 20.429], [2.707, 2.521, 18.762], [3.874, 9.308, 17.131], [6.462, 9.588, 22.699], [8.986, 6.091, 22.51], [6.616, 0.812, 18.681], [5.133, 7.852, 20.753], [0.623, 2.034, 17.371], [10.341, 9.959, 18.387], [8.228, 6.9, 18.528], [9.621, 8.962, 13.941], [1.324, 3.5, 12.576], [2.984, 2.314, 16.009], [9.993, 5.368, 12.193], [4.262, 5.244, 17.366], [7.959, 8.876, 13.064], [2.072, 1.766, 14.176], [4.889, 2.656, 15.332], [2.504, 9.549, 18.947], [1.457, 6.407, 15.632], [0.308, 7.275, 17.296], [1.979, 5.898, 13.139], [4.748, 1.811, 12.455], [9.36, 2.776, 16.807], [3.166, 2.708, 11.621], [2.919, 0.367, 16.648], [9.993, 4.373, 17.402], [0.372, 1.814, 13.473], [7.814, 9.468, 18.779]]}, "structure_after_r2SCAN": {"cell_angstrom": [10.5, 10.5, 30.0], "elements": "Si Si O O Si O O Si O Si Si Si O O O O Si Si O O O O Si O O O O O Si O Si O O O O O Si O Si O Si O O O O O O O O O Si O Si Si Si Si O Si O O O O O Si Si O O O O O O Si O O O O O O Hf O O O O O Hf O O Hf O Hf O O Hf O O O Hf Hf O Hf Hf O O Hf O O O O Hf Hf O Hf Hf Hf O O O O Hf O O O O O O O Hf O Hf Hf O O Hf O O O O Hf Hf Hf O Hf O O Lu O O O O Nb O Lu O Nb O O O O Lu O O O Nb Lu O O Nb O", "tags": "100111101110010111010010101001011010100111000111111010001110000100111010112212212112222221111121121222211212222121211112221111112122212121211122111111111111111111111111", "positions_angstrom": [[5.032, 7.211, 14.897], [10.06, 7.42, 6.576], [2.42, 7.739, 7.715], [3.946, 7.788, 9.853], [6.307, 1.92, 15.462], [0.223, 3.326, 9.634], [6.076, 5.773, 10.008], [6.4, 3.985, 7.123], [5.514, 9.784, 13.027], [0.7, 4.798, 13.1], [5.976, 0.838, 12.697], [7.18, 6.887, 6.27], [9.618, 8.591, 7.628], [0.293, 7.564, 14.34], [2.889, 2.609, 8.639], [0.818, 9.425, 10.058], [9.374, 2.76, 10.436], [7.522, 5.039, 9.752], [6.654, 5.325, 6.18], [0.806, 6.726, 10.245], [2.307, 5.9, 5.919], [6.117, 7.909, 5.54], [5.128, 6.953, 10.636], [0.992, 3.598, 7.113], [4.027, 4.077, 10.306], [8.722, 7.001, 5.711], [10.002, 7.925, 11.782], [6.251, 1.048, 8.687], [8.091, 9.01, 7.993], [5.062, 5.77, 15.645], [3.432, 8.661, 8.565], [2.089, 1.046, 10.849], [6.815, 1.32, 14.013], [0.709, 1.144, 8.56], [8.178, 3.874, 10.685], [4.889, 4.062, 7.692], [9.87, 6.42, 10.988], [2.571, 5.163, 8.394], [4.986, 8.916, 6.165], [2.216, 8.214, 12.026], [1.629, 0.24, 9.556], [0.17, 10.296, 13.273], [0.806, 8.001, 5.672], [0.138, 6.085, 7.337], [6.625, 2.439, 6.542], [6.894, 0.714, 11.339], [8.663, 1.582, 9.582], [9.008, 9.136, 15.626], [9.913, 2.029, 14.901], [8.637, 6.238, 9.992], [3.013, 6.985, 12.722], [2.778, 10.134, 8.558], [0.965, 8.176, 11.004], [1.266, 2.675, 8.448], [3.678, 4.028, 8.759], [6.469, 0.862, 7.062], [4.248, 6.404, 11.898], [6.437, 8.501, 12.725], [5.279, 8.412, 15.91], [7.447, 4.266, 8.322], [7.717, 10.283, 7.006], [4.834, 8.659, 7.771], [3.55, 8.438, 5.478], [7.385, 0.621, 9.814], [1.484, 5.181, 7.168], [7.299, 7.582, 7.756], [9.721, 2.136, 11.897], [7.862, 9.586, 9.482], [6.105, 7.249, 13.712], [5.354, 0.035, 6.137], [6.202, 8.015, 11.211], [2.321, 7.546, 6.1], [2.901, 5.603, 18.755], [8.377, 4.245, 20.584], [3.76, 4.209, 24.368], [6.205, 7.703, 24.416], [0.445, 2.78, 19.738], [6.524, 5.952, 22.604], [7.641, 0.704, 22.883], [6.117, 0.781, 16.62], [3.804, 5.948, 22.407], [5.218, 4.153, 20.521], [5.24, 9.281, 18.6], [9.058, 9.451, 22.407], [7.642, 4.203, 22.89], [9.012, 7.704, 24.364], [3.758, 0.704, 24.359], [2.393, 7.701, 22.885], [6.2, 0.699, 24.408], [6.534, 7.738, 19.17], [2.633, 0.71, 20.744], [0.355, 4.72, 14.648], [9.241, 9.554, 20.298], [8.536, 1.955, 18.359], [9.006, 0.706, 24.36], [2.859, 7.481, 17.071], [9.35, 8.394, 17.408], [10.306, 5.951, 23.992], [2.646, 7.59, 20.692], [2.393, 4.203, 22.89], [5.058, 9.449, 23.987], [6.523, 2.454, 22.601], [1.278, 9.452, 22.605], [1.363, 4.008, 18.5], [10.448, 0.582, 20.495], [6.204, 4.198, 24.419], [7.607, 2.84, 16.001], [9.052, 2.457, 22.407], [5.055, 5.95, 23.995], [2.39, 0.703, 22.888], [3.803, 2.459, 22.409], [9.192, 6.084, 20.151], [7.645, 7.701, 22.889], [3.976, 2.606, 20.307], [1.274, 5.951, 22.598], [7.867, 0.706, 20.701], [4.942, 3.592, 17.862], [7.877, 7.7, 20.78], [9.132, 2.365, 20.305], [9.01, 4.209, 24.365], [3.806, 9.449, 22.403], [1.273, 2.452, 22.598], [10.369, 7.902, 19.999], [5.335, 6.234, 18.55], [2.652, 4.184, 20.782], [0.502, 5.59, 19.488], [1.306, 0.796, 18.955], [3.493, 7.366, 14.252], [10.305, 9.451, 23.994], [4.173, 5.814, 20.409], [0.955, 7.699, 24.415], [0.949, 0.703, 24.417], [5.055, 2.452, 23.994], [2.509, 4.444, 16.608], [0.953, 4.199, 24.415], [5.082, 0.874, 20.045], [3.762, 7.702, 24.358], [1.63, 7.365, 18.915], [10.304, 2.452, 23.992], [3.992, 9.575, 20.332], [2.759, 2.387, 18.642], [3.867, 9.208, 17.062], [6.529, 9.45, 22.596], [9.052, 5.954, 22.407], [6.685, 0.679, 18.593], [5.191, 7.737, 20.66], [0.651, 1.958, 17.296], [10.414, 9.818, 18.279], [8.264, 6.765, 18.425], [9.647, 8.87, 13.86], [1.284, 3.43, 12.489], [2.969, 2.228, 15.946], [9.988, 5.326, 12.152], [4.316, 5.109, 17.275], [7.972, 8.854, 13.01], [2.113, 1.732, 14.063], [4.891, 2.669, 15.302], [2.56, 9.43, 18.869], [1.491, 6.312, 15.56], [0.347, 7.146, 17.221], [1.992, 5.801, 13.063], [4.749, 1.771, 12.411], [9.391, 2.719, 16.707], [3.162, 2.674, 11.59], [2.903, 0.26, 16.562], [10.042, 4.291, 17.348], [0.394, 1.715, 13.389], [7.872, 9.334, 18.675]]}, "run_times": ["melt and quench of 2 cells with the learned potential PET-MAD, 64 runs (168 atoms): 2,389 to 7,216 s each on 4 vCPUs (AMD EPYC, Intel Xeon).", "r²SCAN relaxation, 128 runs (168 atoms): 129 to 948 s each on 16 vCPUs (AMD EPYC, Intel Xeon).", "HSE06 single point, 4 runs (168 atoms): 418 to 875 s each on 16 vCPUs (AMD EPYC, Intel Xeon)."]}